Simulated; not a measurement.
{"formula": "LiDyW2O8", "space_group": "P2/c", "property": "relaxed structure and formation energy", "method": {"name": "r²SCAN", "program": "our DFT code", "known_error": "On compounds of trivalent lanthanides with 4f in the core in our tests, it missed measured volumes by 1.5% and five formation enthalpies by 0.1 eV per atom on average. Its competing phases and elements may have used one too. Put on one zero, their energies agreed within 0.13 meV per atom in nine of ten, but about one magnetic run in fifty ended in another state."}, "notes": ["A learned potential took the relaxation's first steps, and DFT finished it. No distortion of lower symmetry was looked for, except any that an order of spins or orbitals brings, so the crystal may be unstable against one.", "The values with spin–orbit coupling rest on a further run, with no atom moved. All the others leave it out. In our tests on six compounds, our DFT code and VASP differed by 0.01 eV per atom on average in the coupling's effect on the formation energy.", "The hull is built from a list of measured and predicted phases of these elements, in the same method. Most of those were relaxed by a learned potential and then loosely by DFT, which in a few left the potential's cell as it was.", "A label such as O1 counts that element's sites, in the structure's order.", "The formation energy is relative to bcc Li, hcp Dy (taken without spin, though weak 5d moments would lower that metal by about 20 meV per atom in r²SCAN with 4f frozen), bcc W and O₂ molecules.", "Dy is calculated as trivalent, with its 4f electrons held in the core, so their moment and levels are left out. Its PAW file is pslibrary's, regenerated with an added f projector that was set by agreement with VASP.", "Holding 4f in the core leaves false steps in formation energy from one lanthanide to the next. In our tests against measurement, and relative to La₂O₃, the sesquioxides in plain r²SCAN are bound too weakly by 0.4 eV for each Pr, 0.25 for Nd and 0.1 for Sm, and too strongly by up to 0.1 for Tb to Er and 0.2 for Tm. Gd's and Lu's, with 4f in the valence, are 0.15 and 0.2 too weak on that scale. The steps are smaller in alloys. The energy above the hull mostly cancels these steps. A frozen 4f shell overstates the lanthanides' contraction. In our r²SCAN tests against measured cells, insulators' volumes were typically 2% too large with Pr or Nd and 1 to 2% too small with Dy to Tm, against 0.5% too large with Y, La or Lu.", "The gap in r²SCAN is usually too narrow, but the 4f levels that are left out, above all Pr's and Tb's, can really lie inside a wide gap, and make the real one narrower still.", "Its values with spin–orbit coupling are our DFT code's without it, plus the changes that VASP finds in r²SCAN, since our DFT code can't add it with our PAW files that hold 4f electrons in the core."], "values": {"formation_energy_eV_per_atom": -2.758, "energy_above_hull_meV_per_atom": 0, "band_gap_eV": 4.04, "gap_is_direct": false, "least_direct_gap_eV": 4.16, "density_g_per_cm3": 7.62, "volume_Å3_per_atom": 12.08, "magnetic_order_without_4f_moments": "none", "formation_energy_with_spin_orbit_eV_per_atom": -2.736, "band_gap_with_spin_orbit_eV": 4.0, "least_direct_gap_with_spin_orbit_eV": 4.12, "dimensions_of_bonding": 3, "is_polar": false, "nearest_neighbours_Å": {"W–O": 1.78, "Li–O": 2.07, "Dy–O": 2.21}, "neighbours": {"Li": "6 O (2 at 2.07, 2 at 2.08 and 2 at 2.73 Å) [2 more O at 2.98 Å]", "Dy": "6 O (2 at 2.21, 2 at 2.24 and 2 at 2.37 Å) [DyO₆ octahedron, angles 74 to 118°; 2 more O at 2.93 Å]", "W": "6 O at 1.78 to 2.28 Å [WO₆ octahedron, uneven bonds, angles 71 to 105°]", "O1": "2 W at 1.97 and 2.08 Å and 1 Dy at 2.21 Å", "O2": "1 W at 1.78 Å, 1 Li at 2.08 Å and 1 Dy at 2.37 Å", "O3": "1 W at 1.78 Å, 1 Dy at 2.24 Å and 1 Li at 2.73 Å", "O4": "2 W at 1.85 and 2.28 Å and 1 Li at 2.07 Å"}, "shortest_distances_of_other_pairs_Å": {"W–W": 3.29, "Li–W": 3.3, "Li–Dy": 3.58, "Dy–W": 3.61}, "lowest_mixture_of_other_formulas": [{"formula": "Dy2W3O12", "space_group": "C2/c", "share_of_atoms": 0.708, "formation_energy_eV_per_atom": -2.882, "structure_is_from": "the Materials Project"}, {"formula": "Li2WO4", "space_group": "R-3", "share_of_atoms": 0.292, "formation_energy_eV_per_atom": -2.422, "structure_is_from": "the Materials Project"}], "energy_above_that_mixture_meV_per_atom": -10}, "structure": {"cell": {"a": 4.983, "b": 5.837, "c": 10.857, "beta": 113.33}, "sites": [["Li", "2e", 0, 0.2567, 0.25], ["Dy", "2f", 0.5, 0.6968, 0.25], ["W", "4g", 0.2659, 0.1817, 0.0185], ["O", "4g", 0.1445, 0.1089, 0.5946], ["O", "4g", 0.2259, 0.3724, 0.1374], ["O", "4g", 0.2893, 0.3711, 0.894], ["O", "4g", 0.3561, 0.0832, 0.3854]], "relaxed_in": "r²SCAN", "before_relaxation": {"source": "a calculated one from the Materials Project", "space_group": "P2/c", "cell": {"a": 5.106, "b": 5.907, "c": 10.984, "beta": 113.04}, "sites": [["Li", "2e", 0, 0.2419, 0.25], ["Dy", "2f", 0.5, 0.6852, 0.25], ["W", "4g", 0.2647, 0.1748, 0.0142], ["O", "4g", 0.1442, 0.113, 0.5961], ["O", "4g", 0.2306, 0.3682, 0.1372], ["O", "4g", 0.2965, 0.3744, 0.8944], ["O", "4g", 0.354, 0.0779, 0.3863]]}}, "notes_on_the_results": {"notes": ["Through its 6 O, Li shares edges with 2 Dy, and corners with 8 W. Through its 6 O, Dy shares edges with 2 Li, and corners with 8 W. Through its 6 O, W shares edges with 2 W, and corners with 4 Li and 4 Dy.", "Another structure of this formula, one built by analogy with a form of LiSmW₂O₈, in space group P-1, lies 7 meV per atom above the crystal.", "The relaxed crystal is itself among the listed phases, one from the Materials Project, and the Materials Project or the COD lists a sample in its space group.", "No moments survive from a start with parallel spins.", "The band gap is indirect, from the zone-boundary point k = (0.5, 0, 0) to the zone-boundary point k = (0, 0.5, 0). The least direct gap lies at the zone-boundary point k = (0, 0.5, 0). Here k is in the reciprocal axes of the conventional cell.", "In VASP's r²SCAN, the gap with spin–orbit coupling is 4.00 eV, against 4.04 eV without it."]}, "run_times": {"relaxation_and_ground_state": ["The learned potential PET-OMat, first guess at the structure, which DFT may not use (24 atoms): 12 s on 4 vCPUs (AMD EPYC).", "Our DFT code, r²SCAN single point (24 atoms, 36 k-points, spin-polarised): 24 s on 4 vCPUs (AMD EPYC).", "Our DFT code, r²SCAN single point (24 atoms, 140 k-points): 11 s on 16 vCPUs (AMD EPYC).", "Our DFT code, r²SCAN relaxation (24 atoms, 36 k-points, 8 steps): 17 s on 16 vCPUs (AMD EPYC).", "Our DFT code, r²SCAN single point with band energies, 2 runs (24 atoms, 36 k-points): 8 s (bands at 31 k-points) and 13 s (bands at 95 k-points) on 16 vCPUs (AMD EPYC).", "Our DFT code, r²SCAN single point with band energies (24 atoms, 36 k-points, bands at 10 k-points): 15 s on 4 vCPUs (AMD EPYC)."]}}